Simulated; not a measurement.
{"formula": "C4H10N8NiS2", "space_group": "C2/c", "property": "band gap under pressure", "method": {"name": "r²SCAN+rVV10, from cells of slightly less and more volume with the shape and atoms relaxed, at 0 K", "program": "dft", "known_error": "In our tests of r²SCAN on nine mostly stiff crystals without moments, the gap's dE/d ln V was on average 1.0 eV from the measured one and its dE/dP 7 meV per GPa, though a soft crystal's error per GPa can be many times that."}, "notes": ["Its molecules, chains or layers are only weakly bound to one another, so the modulus, and any slope per GPa, is rough.", "The remaining notes are on the crystal's structure and ground state.", "In a crystal of molecules, the gap in r²SCAN+rVV10 was typically 35 to 45% narrower than by G₀W₀ in our tests."], "caution": "Some of these results are doubtful; see the notes after them.", "structure": {"cell": {"a": 14.638, "b": 7.884, "c": 8.935, "beta": 113}, "sites": [["Ni", "4e", 0, 0.1008, 0.25], ["C", "8f", 0.1114, 0.2575, 0.0862], ["C", "8f", 0.1384, 0.047, 0.6351], ["N", "8f", 0.0522, 0.2686, 0.1632], ["N", "8f", 0.07, 0.0658, 0.693], ["N", "8f", 0.1602, 0.1081, 0.0892], ["N", "8f", 0.1901, 0.1769, 0.6085], ["H", "8f", 0.0172, 0.3833, 0.1439], ["H", "8f", 0.0661, 0.1876, 0.7283], ["H", "8f", 0.1771, 0.2966, 0.6361], ["H", "8f", 0.2118, 0.111, 0.0381], ["H", "8f", 0.2569, 0.1539, 0.6044], ["S", "8f", 0.1317, 0.4215, 0.9752]], "relaxed_in": "r²SCAN+rVV10", "starting_structure": "a measured one from the Crystallography Open Database"}, "values": {"gap_slope_with_pressure_meV_per_GPa": 16.5, "gap_slope_with_log_volume_eV": -0.37, "least_direct_gap_slope_with_log_volume_eV": -0.35, "hydrostatic_bulk_modulus_GPa": 22.3}, "ground_state": {"method": "r²SCAN+rVV10", "program": "dft", "energy_above_hull_meV_per_atom": 55, "band_gap_eV": 2.33, "magnetic_order": "none"}, "notes_on_the_results": {"notes": ["With 2% less and more volume (steps of 0.02 in ln V), and the shape and atoms relaxed, the pressure changes by +0.48 and −0.41 GPa, which is a bulk modulus of 22.3 GPa. Each 1% of volume changes a by 0.26%, b by 0.18% and c by 0.35%, and the angles too.", "The r²SCAN+rVV10 gap changes by +7 meV when squeezed and by −8 meV when stretched, so dE/d ln V is −0.37 eV and dE/dP is 16.5 meV per GPa.", "The least direct gap changes by +7 meV when squeezed and by −7 meV when stretched, so its dE/d ln V is −0.35 eV and its dE/dP is 15.7 meV per GPa.", "A slope of under 1 eV in the volume is within the method's error, so even its sign is unsure."]}, "run_times": {"this_property": ["r²SCAN+rVV10 relaxation in a fixed cell, 9 runs (50 atoms, 96 k-points): from 9 s (1 step) to 1.8 min (7 steps) on 16 vCPUs, summing to 5.7 min.", "r²SCAN+rVV10 single point with band energies, 3 runs (50 atoms, 3×3×3 k-mesh, bands at 34 k-points): 15 to 19 s each on 16 vCPUs (Intel Xeon), summing to 50 s.", "Together these used 1.8 vCPU-hours."]}}